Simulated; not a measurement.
{"formula": "Tm2ZnS4", "space_group": "Pnma", "property": "refractive index and optical absorption", "method": {"name": "r²SCAN by independent particles, moved to HSE06's gap, without excitons, local fields, phonons or spin–orbit coupling", "program": "our DFT code"}, "notes": ["The 4f electrons of Tm are held in the core, so every transition from or to them is missing, and the real crystal can absorb light below these onsets.", "The onsets share the error of HSE06's gap. In our tests on six semiconductors with 4f electrons in the core, HSE06's gap was narrower than the measured one, mostly an edge of absorption, by 0.35 eV on average and by up to 0.6.", "The remaining notes are on the crystal's structure and ground state.", "Tm is calculated as trivalent, with its 4f electrons held in the core, so their moment and levels are left out. Its PAW file is pslibrary's, regenerated with an added f projector that was set by agreement with VASP.", "Tm's empty 4f level may really lie below the conduction band, and narrow the gap.", "The gap in r²SCAN is usually too narrow, unless a real 4f level lies inside it."], "caution": "The crystal's structure or ground state is in some doubt; see the notes after the results.", "values": {"refractive_index_at_long_wavelengths": 2.32, "electronic_permittivity": 5.39, "refractive_index_at_589_nm": 2.43, "refractive_index_at_589_nm_by_polarisation": {"along a": 2.42, "along b": 2.44, "along c": 2.43}, "birefringence_at_long_wavelengths": 0.012, "birefringence_at_589_nm": 0.015, "abbe_number": 17, "onset_of_direct_absorption_at_1_per_μm_eV": 3.84, "onset_above_band_gap_eV": 0.47, "onset_of_direct_absorption_at_10_per_μm_eV": 4.29, "direct_absorption_at_589_nm_per_μm": 0, "efficiency_of_an_ideal_solar_cell_0.5_μm_thick_by_direct_absorption_percent": 0.5}, "structure": {"cell": {"a": 13.311, "b": 7.748, "c": 6.253}, "sites": [["Tm", "4a", 0, 0, 0], ["Tm", "4c", 0.2345, 0.25, 0.4962], ["Zn", "4c", 0.4084, 0.25, 0.912], ["S", "4c", 0.0707, 0.25, 0.7442], ["S", "4c", 0.4099, 0.25, 0.2761], ["S", "8d", 0.1681, 0.5121, 0.2436]], "relaxed_in": "r²SCAN", "starting_structure": "a measured one from the Crystallography Open Database"}, "ground_state": {"method": "r²SCAN", "program": "our DFT code", "energy_above_hull_meV_per_atom": 10, "magnetic_order_without_4f_moments": "none"}, "notes_on_the_results": {"notes": ["Every transition is moved up by 0.59 eV, which makes the least direct gap 3.37 eV, as in HSE06. That is also its band gap.", "The transition across r²SCAN's least direct gap, at Γ, is weak: its Kane energy 2|p|²/m is 0.22 eV, as a mean over polarisations (0.55 along a, 0.00 along b and 0.12 along c). That is summed over the 2 transitions within about 0.03 eV of the lowest. The first transition at that point whose mean Kane energy is 1 eV or more lies 0.96 eV higher.", "Direct absorption that is under 1 per μm, but can still matter in a thick piece, begins at the least direct gap of 3.37 eV.", "The polarisations' onsets lie close together: their spread, from where one reaches 1 per μm to where all do, is 0.03 eV.", "Up to 10 eV, the mean ε₂, smoothed, has peaks of 8.5 at 5.2 eV and 7.6 at 7.7 eV.", "The remaining notes are on the crystal's structure and ground state.", "Learned potentials relaxed some other structures of this formula and put them higher, and DFT didn't calculate them, so one may still be lower."], "on_the_method": {"known_error": "We have no test with 4f electrons held in the core, and in our tests on 54 other crystals with direct gaps over 1.2 eV, it missed the refractive index measured below the gap by 3% on average."}}, "run_times": {"this_property": ["Our DFT code, HSE06 single point with band energies (28 atoms, 18 k-points, bands at 5 k-points): 5.0 min on 32 vCPUs (AMD EPYC).", "Our DFT code, r²SCAN single point with independent-particle optics (28 atoms, 36 k-points, 160 empty bands): 7.7 min on 16 vCPUs (AMD EPYC).", "Our DFT code, r²SCAN single point with independent-particle optics (28 atoms, 36 k-points, 1 k-point for the optics, 94 empty bands): 66 s on 4 vCPUs (AMD EPYC).", "Together these used 4.8 vCPU-hours."]}}